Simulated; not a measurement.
{"formula": "Y5ZrAg4", "space_group": "P4/mmm", "property": "relaxed structure and formation energy", "method": {"name": "r²SCAN", "program": "dft", "known_error": "On alloys and other crystals with few anions or none in our tests, it missed measured formation enthalpies by 0.05 eV per atom and volumes by 1.5% on average. Its competing phases and elements may have used any of our builds. Put on one zero, their energies agreed within 0.13 meV per atom in nine of ten, but about one magnetic run in fifty ended in another state."}, "notes": ["A learned potential took the relaxation's first steps, and DFT finished it. No distortion of lower symmetry was looked for, except any that an order of spins or orbitals brings, so the crystal may be unstable against one.", "The hull is built from a list of measured and predicted phases of these elements, in the same method. Most of those were relaxed by a learned potential and then loosely by DFT, which in a few left the potential's cell as it was.", "In our tests the cohesive energies of 22 transition metals missed by 0.4 eV per atom on average, and a compound carries its elements' errors in proportion.", "The states at the Fermi level are averaged over about 0.1 eV.", "A label such as Y1 counts that element's sites, in the structure's order.", "The formation energy is relative to hcp Y (ferromagnetic in r²SCAN, unlike the real metal; the moments lower that metal by about 40 meV per Y atom), ω-Zr (lower in r²SCAN than its usual form) and fcc Ag.", "Our list of phases has no other structure of this formula, so none was compared."], "caution": "Some of these results are doubtful; see the notes after them.", "structure": {"cell": {"a": 3.579, "c": 19.258}, "sites": [["Y", "1a", 0, 0, 0], ["Y", "2g", 0, 0, 0.1912], ["Y", "2g", 0, 0, 0.3839], ["Zr", "1d", 0.5, 0.5, 0.5], ["Ag", "2h", 0.5, 0.5, 0.0948], ["Ag", "2h", 0.5, 0.5, 0.2878]], "relaxed_in": "r²SCAN", "before_relaxation": {"source": "a calculated one from the Alexandria database", "space_group": "P4/mmm", "cell": {"a": 3.575, "c": 19.438}, "sites": [["Y", "1a", 0, 0, 0], ["Y", "2g", 0, 0, 0.1925], ["Y", "2g", 0, 0, 0.3859], ["Zr", "1d", 0.5, 0.5, 0.5], ["Ag", "2h", 0.5, 0.5, 0.0956], ["Ag", "2h", 0.5, 0.5, 0.2886]]}}, "values": {"formation_energy_eV_per_atom": -0.221, "energy_above_hull_meV_per_atom": 39, "cohesive_energy_eV_per_atom": 4.0, "band_gap_eV": 0.0, "states_at_fermi_level_per_eV_per_atom": 0.71, "unenhanced_sommerfeld_coefficient_mJ_per_K2_per_mol_of_atoms": 1.67, "density_g_per_cm3": 6.51, "volume_Å3_per_atom": 24.66, "magnetic_order": "antiferromagnetic", "kind_of_order_is_decided_in_this_method": true, "net_moment_μB_per_formula_unit": 0.0, "dimensions_of_bonding": 3, "is_polar": false, "nearest_neighbours_Å": {"Y–Ag": 3.12, "Y–Zr": 3.38}, "neighbours": {"Y1": "8 Ag at 3.12 Å and 6 Y (4 at 3.58 and 2 at 3.68 Å)", "Y2": "8 Ag at 3.14 Å and 6 Y (4 at 3.58, 1 at 3.68 and 1 at 3.71 Å)", "Y3": "4 Ag at 3.13 Å, 4 Zr at 3.38 Å and 4 Y at 3.58 Å", "Zr": "8 Y at 3.38 Å and 4 Zr at 3.58 Å", "Ag1": "8 Y (4 at 3.12 and 4 at 3.14 Å) and 6 Ag (4 at 3.58, 1 at 3.65 and 1 at 3.72 Å)", "Ag2": "8 Y (4 at 3.13 and 4 at 3.14 Å) and 4 Ag at 3.58 Å"}, "lowest_mixture_of_other_formulas": [{"formula": "YAg", "space_group": "Pm-3m", "share_of_atoms": 0.6, "formation_energy_eV_per_atom": -0.323, "structure_is_from": "the Materials Project"}, {"formula": "Y2Ag", "space_group": "Pnma", "share_of_atoms": 0.3, "formation_energy_eV_per_atom": -0.221, "structure_is_by_analogy": true}, {"formula": "Zr", "share_of_atoms": 0.1}], "energy_above_that_mixture_meV_per_atom": 39}, "notes_on_the_results": {"notes": ["Only some starts reach its moments, and DFT often gives such a metal moments that the real one lacks, so this one's may not be real."]}, "run_times": {"relaxation_and_ground_state": ["The learned potential PET-MAD, first guess at the structure, which DFT may not use (10 atoms): 13 s on 4 vCPUs (AMD EPYC).", "r²SCAN single point, 11 runs: from 8 s (10 atoms, 128 k-points, light settings) to 33 s (20 atoms, 64 k-points, spin-polarised, light settings) on 4 vCPUs (AMD EPYC), summing to 2.7 min.", "r²SCAN single point, 5 runs (20 atoms, spin-polarised): from 13 s (81 k-points, light settings) to 34 s (98 k-points, light settings) on 16 vCPUs (AMD EPYC), summing to 1.9 min.", "r²SCAN relaxation, 3 runs: from 10 s (10 atoms, 162 k-points, 4 steps) to 31 s (20 atoms, 98 k-points, spin-polarised, 3 steps) on 16 vCPUs (AMD EPYC), summing to 51 s.", "r²SCAN single point with band energies (20 atoms, 196 k-points, bands at 78 k-points, spin-polarised): 64 s on 16 vCPUs (AMD EPYC).", "Together these used 73 vCPU-minutes."]}}